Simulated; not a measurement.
{"compound": "Sr(C13H22N)2", "formula": "C26H44N2Sr", "g_per_mol": 472.3, "ligands_with_charges_guessed_from_their_bond_lengths": {"C13H22N": "Cc1c(C)c(CCN(C)C)[c-](C)c1C, bound by 5 C and 1 N in the start"}, "crystal": "This packing is hypothetical. The start is the measured structure of Ba(C13H22N)2 (at 193 K, Hatanpää et al., 2004, doi:10.1039/b400235k; COD 7014041), with its Ba replaced by Sr. A real crystal of the compound, if there is one, may pack or join in another way, which would probably make it less volatile. As it's used here, it's in R-3c and is made of molecules, with 6 C26H44N2Sr in a primitive cell.", "method": "Plane-wave PAW DFT in VASP 6.6.1, at 520 eV, without spin–orbit coupling. rev-vdW-DF2 relaxed the crystal, with its cell and in its starting symmetry unless a mode at Γ proved clearly unstable, and the free molecule. r²SCAN-D4, r²SCAN+rVV10 and, in all but the dearest crystals, PBE0-D4 are single points on those structures. The compound is taken to stay this crystal and to evaporate whole: melting, other crystal forms, the loss of a ligand and decomposition weren't calculated, so a value doesn't show that it can be sublimed. Each molecule is in a cube that keeps it over 9 Å from its images, with a dipole correction. The crystal's k-mesh is 1×1×1 for its energies, in a primitive cell of 17.0×17.0×17.9 Å, and repeats over at least 10.5 Å for its relaxation. PBE0's exact exchange is cut off at 7 Å in both phases. No larger or smaller molecule was tried in the vapour. Its vibrations weren't calculated, so it has no vapour pressure, and the crystal's stability is untested.", "known_errors": ["In a check against measurements, rev-vdW-DF2 met our marks for enthalpies and temperatures, but missed our mark for changes between like compounds. They're mostly halides, carbonyls, cyclopentadienyls and β-diketonates, with no amide or alkoxide. Some vibrations, single points and gases' shapes were redone after its first scores.", "On 69 measured crystals the enthalpy's mean error was 13% in rev-vdW-DF2, 13% in r²SCAN-D4, 19% in r²SCAN+rVV10 and 11% in PBE0-D4, with biases of +8%, +3%, +17% and +3%. Part of that is the measurements', as two of one compound differ by 13% on average, in the 39 that have several. In rev-vdW-DF2 the change between 92 like pairs was off by 14 kJ/mol (81% of its mean size), with the right sign in 40 of the 53 changes of 10 kJ/mol or more.", "On 29, the kelvins at which a measured pressure is reached were off by 8%, 12%, 8% and 12%, in that order of methods, and the pressures by a mean 1.0, 1.6, 1.0 and 1.7 powers of ten. For the 16 metal-organics, hypothetical packings included, log10 of the calculated pressure over the measured one averaged +1.2, +1.9, +0.1 and +2.4, and 9 M(acac)3's entropies of sublimation were 12 to 20% too high, which r²SCAN+rVV10's high enthalpies offset.", "Hypothetical packings were off by 24% in 25 enthalpies and 15% in 6 temperatures, in rev-vdW-DF2. The worst temperature, ZrBr4's, was off by -44%.", "A second DFT program, our DFT code, repeated 44 early crystals' static energies on the same structures. It differed by a mean 1.5% in r²SCAN+rVV10, but was always lower in rev-vdW-DF2: by 4 to 7% for compounds with carbon, and by up to 18% for halides.", "In small crystals, 680 eV (six tested) or finer grids (five) moved the static energies by 0.6% at most. Another 3 Å on the least vacuum and the mesh's least repeat (eleven) moved them by up to 0.3%, or 2% in SbI3. A larger cell for the vibrations moved six crystals' entropies by up to 1.6%, and their lowest optical modes by up to 7%, but in 39 whose first cell had forces of over 0.04 eV/Å it moved the entropy by up to 6%, and in 17 of those a low mode by 10 to 58%. ", "For a random 30 early molecules of over 35 atoms, a longer search of the gas's shapes, from another seed, gained at most 0.6 kJ/mol (0.3% of the static energy). "], "spin": {"net_unpaired_electrons": "0", "about": "No other spin of the crystal's own molecule was calculated."}, "sublimation": [{"change": "Sr(C13H22N)2, crystal → Sr(C13H22N)2, gas", "static_energy_kJ_per_mol": {"rev-vdW-DF2": 159.6, "r²SCAN-D4": 141.1, "r²SCAN+rVV10": 166.4, "PBE0-D4": 129.5, "range": "36.9 kJ/mol, 25% of their mean size"}, "enthalpy_at_298_K_kJ_per_mol_guessed_as_2RT_less": {"rev-vdW-DF2": 154.6, "r²SCAN-D4": 136.2, "r²SCAN+rVV10": 161.4, "PBE0-D4": 124.6, "range": "36.8 kJ/mol, 26% of their mean size"}}], "parts_of_the_first_static_energy_kJ_per_mol": {"parting_the_rigid_molecules_in_rev-vdW-DF2": 163.8, "their_relaxing_in_the_gas_in_rev-vdW-DF2": -4.2, "the_D4_term_of_r²SCAN-D4": 88.2, "the_D4_term_of_PBE0-D4": 138.5}, "in_rev-vdW-DF2": {"mean_bonds_Å": {"relaxed_crystal": {"Sr–C": 2.834, "Sr–N": 2.772}, "gas": {"Sr–C": 2.83, "Sr–N": 2.802}}, "crystal": {"density_g_per_cm3": 1.256, "short_contacts_between_molecules_Å": {"C···H": 2.74, "C···C": 3.39, "H···H": 2.29}, "space_group": "R-3c", "hall_symbol": "-R 3 2\"c", "cell_Å_and_degrees": [17.028, 17.028, 44.75, 90.0, 90.0, 120.0], "fractional_sites": "Sr 0.6667 0.9804 0.5833; N 0.5704 0.8373 0.5443; C 0.7693 0.2345 0.5639; C 0.9128 0.1756 0.5731; C 0.6117 0.0903 0.5206; C 0.8550 0.9962 0.5327; C 0.6646 0.9426 0.5024; C 0.4756 0.7768 0.5530; C 0.6181 0.7852 0.5437; C 0.5703 0.8735 0.5141; C 0.7599 0.1480 0.5520; C 0.8265 0.1214 0.5558; C 0.6926 0.0860 0.5319; C 0.8010 0.0431 0.5377; C 0.7178 0.0209 0.5232; H 0.8338 0.2936 0.5565; H 0.7699 0.2375 0.5886; H 0.7139 0.2455 0.5564; H 0.9018 0.1798 0.5973; H 0.9509 0.2467 0.5651; H 0.9581 0.1472 0.5708; H 0.2602 0.3962 0.8310; H 0.6250 0.1607 0.5199; H 0.5495 0.0516 0.5343; H 0.8587 0.9832 0.5088; H 0.8270 0.9294 0.5439; H 0.9253 0.0377 0.5407; H 0.3694 0.2412 0.8301; H 0.3195 0.2999 0.8140; H 0.4404 0.7202 0.5368; H 0.4394 0.8152 0.5537; H 0.4722 0.7479 0.5753; H 0.5889 0.7307 0.5266; H 0.6126 0.7542 0.5657; H 0.6901 0.8295 0.5382; H 0.5281 0.9057 0.5158; H 0.2030 0.1494 0.8314"}, "gas": {"Sr(C13H22N)2": {"search": "The learned potential OrbMol-v2 relaxed 24 shaken starts, with any groups turned, and no other isomer tried. DFT relaxed the shape that it has in the crystal's start, and the potential's lowest. They ended within 0.3 kJ/mol.", "ligand_atoms_at_bonding_distance": "Sr has 10 C and 2 N", "dipole_D": 5.04, "structure_Å": "Sr -0.004 -0.030 -0.076; N 1.738 -1.978 -1.112; N -1.649 0.761 -2.191; C -1.618 0.085 3.440; C -3.604 -0.818 1.234; C 1.193 2.261 2.795; C 3.490 1.525 0.844; C 1.122 -1.594 3.109; C -2.216 -3.156 -0.503; C -1.366 3.202 1.072; C 2.506 2.150 -2.165; C 0.764 -3.530 0.639; C -0.553 3.040 -2.000; C 3.001 -1.368 -1.549; C 1.150 -2.714 -2.239; C -2.965 0.108 -2.224; C -0.888 0.378 -3.386; C 2.015 -2.894 0.020; C -1.847 2.228 -2.140; C -1.265 -0.860 2.328; C -2.177 -1.280 1.316; C 1.045 2.218 1.301; C 2.100 1.885 0.402; C -0.080 -1.640 2.207; C -1.561 -2.326 0.567; C -0.059 2.687 0.534; C 1.653 2.151 -0.926; C -0.259 -2.538 1.113; C 0.313 2.634 -0.842; H -2.360 -0.365 4.126; H -2.064 1.025 3.073; H -0.740 0.357 4.043; H -4.181 -1.128 2.126; H -4.124 -1.229 0.356; H -3.695 0.283 1.183; H 1.875 3.076 3.104; H 1.615 1.329 3.208; H 0.232 2.432 3.300; H 3.980 2.368 1.366; H 4.141 1.259 -0.003; H 3.507 0.677 1.553; H 1.530 -2.606 3.281; H 0.866 -1.179 4.096; H 1.960 -0.981 2.722; H -1.958 -4.223 -0.397; H -1.948 -2.875 -1.541; H -3.313 -3.089 -0.441; H -1.260 3.552 2.110; H -2.182 2.451 1.080; H -1.733 4.057 0.479; H 2.742 3.178 -2.494; H 3.470 1.647 -1.993; H 2.037 1.651 -3.033; H 0.311 -4.238 -0.075; H 1.124 -4.153 1.481; H 0.024 2.991 -2.939; H -0.868 4.099 -1.910; H 3.728 -2.137 -1.889; H 3.449 -0.806 -0.718; H 2.815 -0.674 -2.381; H 1.034 -2.037 -3.098; H 0.166 -3.116 -1.968; H 1.801 -3.559 -2.554; H -2.845 -0.984 -2.235; H -3.545 0.408 -3.124; H -3.539 0.388 -1.330; H -1.365 0.758 -4.316; H -0.839 -0.719 -3.454; H 0.135 0.778 -3.336; H 2.538 -2.300 0.788; H 2.723 -3.687 -0.316; H -2.499 2.427 -1.275; H -2.405 2.554 -3.049"}}}, "run_times": ["r²SCAN single point on a molecule, to choose its spin, in VASP (73 atoms): 51 s on 32 vCPUs (AMD EPYC).", "rev-vdW-DF2 relaxation of a crystal and its cell in VASP (438 atoms): 8,714 s on 32 vCPUs (AMD EPYC).", "single points on a crystal, up to r²SCAN+rVV10, in VASP (438 atoms): 1,743 s on 32 vCPUs (AMD EPYC).", "single points on a crystal, up to PBE0, in VASP (438 atoms): 4,605 s on 32 vCPUs (AMD EPYC).", "rev-vdW-DF2 single point on a molecule in its crystal's shape, in VASP (73 atoms): 101 s on 32 vCPUs (Intel Xeon).", "a search of a molecule's shapes, with the learned potential OrbMol-v2 (73 atoms): 306 s on 8 vCPUs (AMD EPYC).", "rev-vdW-DF2 relaxation of a molecule in VASP, 2 runs (73 atoms): 1,017 to 1,250 s each on 32 vCPUs (AMD EPYC, Intel Xeon).", "single points on a molecule, up to r²SCAN+rVV10, in VASP (73 atoms): 448 s on 32 vCPUs (Intel Xeon).", "single points on a molecule, up to PBE0, in VASP (73 atoms): 285 s on 32 vCPUs (Intel Xeon)."]}